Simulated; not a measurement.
{"formula": "La6PdCu", "space_group": "I4/mmm", "property": "plasma frequency and Fermi velocity", "method": {"name": "r²SCAN", "program": "The DFT code and BoltzTraP2 26.3.1", "known_error": "In our tests on 28 metals, its plasma frequencies missed the measured ones by 13% in the median and were mostly too high, most of all in the magnets Fe and FeSn, at 1.7 and 2.6 times the measured."}, "notes": ["BoltzTraP2 interpolated the bands from 5200 irreducible k-points. The sums over the Fermi surface are at 300 K, without spin–orbit coupling. The plasma frequency is Drude's, unscreened. All electrons are taken to have one mean free path λ, which isn't calculated. Correlations that make electrons heavier are left out.", "These are the figures of the magnetic order that is given, and can change much with that order.", "The remaining notes are on the crystal's structure and ground state.", "r²SCAN can give a metal moments that are too large, or that the real one lacks, and can choose the wrong order."], "structure": {"cell": {"a": 5.293, "c": 17.837}, "sites": [["La", "4e", 0, 0, 0.2514], ["La", "8g", 0, 0.5, 0.0985], ["Pd", "2a", 0, 0, 0], ["Cu", "2b", 0, 0, 0.5]], "relaxed_in": "r²SCAN", "starting_structure": "a calculated one from the Alexandria database"}, "values": {"plasma_frequency_eV": 2.81, "rms_fermi_velocity_1e5_m_per_s": 2.94, "resistivity_times_mean_free_path_1e-16_ohm_m2": 20.4, "lowest_plasma_frequency_eV": 1.42, "highest_plasma_frequency_eV": 3.29, "resistivity_times_mean_free_path_along_best_axis_1e-16_ohm_m2": 15.3, "resistivity_times_mean_free_path_along_worst_axis_1e-16_ohm_m2": 61.3}, "ground_state": {"method": "r²SCAN", "program": "dft", "energy_above_hull_meV_per_atom": 41, "magnetic_order": "antiferromagnetic"}, "notes_on_the_results": {"notes": ["The plasma frequency is 3.29 eV in the ab plane and 1.42 along c, with a root mean square of 2.81. On their own k-mesh, these sums have 1.09 states per eV and atom at the Fermi level.", "The resistivity times λ is 15.3 × 10⁻¹⁶ Ω m² in the ab plane and 61.3 along c, with a harmonic mean of 20.4."]}, "run_times": {"this_property": ["r²SCAN single point with band energies, 29 runs (16 atoms, 196 k-points, spin-polarised): from 27 s (bands at 30 k-points) to 2.6 min (bands at 434 k-points) on 16 vCPUs (AMD EPYC), summing to 60 min.", "BoltzTraP2, band interpolation and Boltzmann transport, 6 runs (16 atoms): from 5 s (22 bands, 30 irreducible k-points) to 44 s (28 bands, 1,881 irreducible k-points) on 4 vCPUs (AMD EPYC), summing to 84 s.", "BoltzTraP2, band interpolation and Boltzmann transport (16 atoms, 28 bands, 5,200 irreducible k-points): 2.8 min on 32 vCPUs (Intel Xeon).", "Together these used 18 vCPU-hours."]}}